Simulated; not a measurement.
{"material": "ScGa₃ on InP(001)", "family": "metallic compounds on III–V and II–VI semiconductors", "design": {"semiconductor": "InP", "face": "(001)", "contact": "ScGa3"}, "name": "ScGa₃ on InP(001)", "semiconductor": "InP", "semiconductor_face": "(001)", "contact": "ScGa3", "contact_structure": "relaxed from COD 1523115", "contact_space_group": "Pm-3m", "spin": "none, so any magnetic order is left out", "terminating_element": null, "segregated_element": null, "method": "Periodic cells of alternating semiconductor and contact, each with two interfaces and its own orientation of the contact, which takes the strain. The learned potential PET-MAD chose each cell's endings and arrangement. Our DFT code then relaxed all but the semiconductor's middle in r²SCAN (PAW, 480 eV). A barrier joins r²SCAN's Fermi level to the bulk's HSE06 band edges through the electrostatic potential in that middle, with spin–orbit coupling in the valence edge. It and the interface energy are means of the cell's two interfaces. The interface energy is against the bulk semiconductor and the strained contact, whose strain energy is the learned potential's, at the chemical potentials given, and against the pure element for any added atoms. A relaxation has settled once its forces are under 0.12 eV/Å and the next step promises under 0.03 eV, or once they are under 0.35 eV/Å and two steps have gained under 0.03 eV.", "check_against_measurements": {"summary": "This method failed its comparison with measurements on such contacts. Against 47 published barriers of cleanly laid contacts on III–V crystals, nearly all pure metals and two on an antimony-covered face, it was 0.30 eV off (root mean square), and 0.19 eV too low on average. The difference between two contacts on one crystal was 0.22 eV off, which is worse than the 0.17 eV of predicting none, though the difference between two semiconductors under one metal did beat that. These compounds, the ordered alloys and interface energies are unchecked. So these values are this method's, and aren't known to be a real contact's.", "properties": {}}, "notes": ["every interface is clean and at 0 K; the search lets the outer 3 to 4 Å of each crystal mix, which for a reactive metal can take up most or all of the contact, as that may be only 11 Å thick", "the search is short and can miss the lowest arrangement, and the barriers have no image lowering or band bending", "the k-mesh is shifted to leave out the zone's centre, so states at a band's very edge aren't sampled; a negative barrier means that the Fermi level lies in the band, and its size is rough", "VASP supplied the band edges' small steps from the k-mesh to the true extrema, and the spin–orbit shift"], "caution": "Some of these results are doubtful; see the notes after them.", "electron_barrier_eV": 0.2, "hole_barrier_eV": 1.13, "hse06_band_gap_eV": 1.34, "interface_energy_J_per_m2": 0.34, "values_are": "means over the cells", "cells_without_a_result": 0, "barrier_standard_error_eV": 0.11, "barrier_standard_error_is": "from these cells' scatter", "chemical_potentials_against_the_elements_eV": {"In": -0.38, "P": -0.38, "Sc": -1.04, "Ga": -0.35}, "cells": [{"contact_face": "(100)", "contact_strains_percent": [2.5, 2.5], "area_angstrom2": 69.7, "formula": "Ga36In32P38Sc17", "electron_barrier_eV": 0.37, "hole_barrier_eV": 0.97, "interface_energy_J_per_m2": 0.18, "rough_electron_barriers_at_the_semiconductors_upper_and_lower_faces_from_the_field_in_its_middle_eV": [0.2, 0.53], "k_mesh": [4, 4, 1], "largest_force_eV_per_angstrom": 0.106, "relaxation_settled": true, "thickest_mixed_layer_angstrom": 2.4, "contact_atoms": 53, "contact_atoms_over_3.6_angstrom_from_the_semiconductors": 28, "structure_from_the_learned_potential": {"lattice_angstrom": [[8.349, 0.0, 0.0], [0.0, 8.349, 0.0], [-2.074, 2.096, 39.304]], "species": ["Ga", "Ga", "Ga", "Ga", "Ga", "Ga", "Ga", "Ga", "P", "Ga", "Ga", "Sc", "Sc", "Sc", "Sc", "P", "P", "P", "P", "In", "In", "In", "In", "P", "P", "P", "P", "In", "In", "In", "In", "P", "P", "P", "P", "In", "In", "In", "In", "P", "P", "P", "P", "In", "In", "In", "In", "P", "P", "P", "P", "In", "In", "In", "In", "P", "P", "P", "P", "In", "In", "In", "In", "P", "P", "P", "P", "In", "In", "In", "In", "P", "P", "P", "P", "In", "In", "In", "Sc", "In", "P", "P", "P", "P", "Sc", "Sc", "Sc", "Sc", "Ga", "Ga", "P", "Ga", "Ga", "Ga", "Ga", "Ga", "Ga", "Ga", "Ga", "Sc", "Sc", "Sc", "Sc", "Ga", "Ga", "Ga", "Ga", "Ga", "Ga", "Ga", "Ga", "Ga", "Ga", "Ga", "Ga", "Sc", "Sc", "Sc", "Sc", "Ga", "Ga", "Ga", "Ga"], "cartesian_positions_angstrom": [[2.088, 8.288, -15.736], [2.088, 4.239, -15.737], [4.001, 2.088, -15.696], [0.175, 2.084, -15.693], [4.42, 6.26, -15.555], [8.108, 6.263, -15.558], [6.261, 4.231, -15.405], [6.262, 8.294, -15.403], [2.085, 2.086, -13.935], [2.085, 6.261, -13.791], [6.258, 2.086, -13.675], [3.983, 4.06, -13.509], [0.19, 4.061, -13.511], [0.19, 0.112, -13.508], [3.98, 0.117, -13.51], [4.098, 6.266, -11.998], [0.08, 6.264, -11.996], [8.2, 2.092, -11.799], [4.323, 2.093, -11.795], [6.261, 6.258, -10.498], [2.084, 2.081, -10.387], [2.089, 6.258, -10.356], [6.262, 2.086, -10.153], [2.088, 4.17, -8.876], [2.088, 8.345, -8.874], [6.263, 4.254, -8.848], [6.264, 8.264, -8.85], [4.168, 4.186, -7.386], [4.17, 8.335, -7.386], [0.006, 4.187, -7.386], [0.005, 8.335, -7.386], [4.167, 6.26, -5.895], [4.178, 2.085, -5.915], [0.009, 6.26, -5.894], [-0.002, 2.086, -5.916], [6.262, 2.087, -4.428], [6.262, 6.262, -4.428], [2.087, 2.087, -4.428], [2.087, 6.262, -4.428], [6.262, 4.174, -2.952], [6.262, 0.0, -2.952], [2.087, 4.174, -2.952], [2.087, 0.0, -2.952], [0.0, 8.349, -1.476], [0.0, 4.174, -1.476], [4.174, 8.349, -1.476], [4.174, 4.174, -1.476], [0.0, 2.087, 0.0], [0.0, 6.262, 0.0], [4.174, 2.087, 0.0], [4.174, 6.262, 0.0], [2.087, 6.262, 1.476], [2.087, 2.087, 1.476], [6.262, 6.262, 1.476], [6.262, 2.087, 1.476], [2.087, 0.0, 2.952], [2.087, 4.174, 2.952], [6.262, 0.0, 2.952], [6.262, 4.174, 2.952], [4.174, 4.174, 4.428], [4.174, 8.349, 4.428], [0.0, 4.174, 4.428], [0.0, 0.0, 4.428], [4.192, 6.268, 5.933], [4.192, 2.079, 5.934], [-0.013, 6.25, 5.89], [-0.014, 2.098, 5.891], [6.291, 2.126, 7.418], [6.291, 6.224, 7.417], [2.065, 2.086, 7.356], [2.066, 6.264, 7.355], [1.826, 8.348, 8.833], [2.078, 4.175, 8.822], [6.516, 8.348, 8.879], [6.222, 4.174, 8.955], [4.2, 0.001, 9.712], [0.036, 4.176, 10.323], [4.073, 4.177, 10.432], [1.864, 0.009, 11.417], [6.893, 8.349, 11.52], [4.006, 1.826, 11.672], [4.014, 6.531, 11.672], [0.119, 2.128, 11.978], [0.126, 6.222, 11.98], [6.104, 2.245, 13.505], [6.096, 6.117, 13.511], [2.246, 2.36, 13.666], [2.258, 6.004, 13.669], [-0.002, 4.194, 13.73], [4.142, 0.012, 13.761], [4.244, 4.176, 13.849], [1.915, 0.008, 15.397], [6.363, 0.007, 15.462], [8.332, 6.433, 15.585], [8.331, 1.936, 15.59], [6.306, 4.184, 15.703], [4.211, 2.202, 15.711], [4.214, 6.177, 15.715], [2.01, 4.183, 15.808], [6.276, 6.284, 17.661], [6.275, 2.08, 17.658], [2.105, 6.309, 17.644], [2.103, 2.055, 17.645], [0.006, 0.009, 17.61], [0.006, 4.185, 17.65], [4.208, 0.01, 17.593], [4.187, 4.184, 17.742], [6.356, 0.007, 19.64], [6.204, 4.183, 19.667], [2.014, 0.009, 19.636], [2.175, 4.182, 19.666], [0.017, 6.22, 19.667], [0.016, 2.159, 19.666], [4.187, 6.356, 19.67], [4.187, 2.022, 19.67], [6.238, 6.274, 21.666], [6.238, 2.091, 21.665], [2.138, 6.281, 21.665], [2.138, 2.085, 21.667], [0.012, 0.01, 21.68], [0.017, 4.185, 21.579], [4.192, 0.011, 21.678], [4.187, 4.186, 21.805]]}, "structure_relaxed_in_r2scan": {"lattice_angstrom": [[8.349, 0.0, 0.0], [0.0, 8.349, 0.0], [-2.087, 2.098, 39.306]], "species": ["Ga", "Ga", "Ga", "Ga", "Ga", "Ga", "Ga", "Ga", "P", "Ga", "Ga", "Sc", "Sc", "Sc", "Sc", "P", "P", "P", "P", "In", "In", "In", "In", "P", "P", "P", "P", "In", "In", "In", "In", "P", "P", "P", "P", "In", "In", "In", "In", "P", "P", "P", "P", "In", "In", "In", "In", "P", "P", "P", "P", "In", "In", "In", "In", "P", "P", "P", "P", "In", "In", "In", "In", "P", "P", "P", "P", "In", "In", "In", "In", "P", "P", "P", "P", "In", "In", "In", "Sc", "In", "P", "P", "P", "P", "Sc", "Sc", "Sc", "Sc", "Ga", "Ga", "P", "Ga", "Ga", "Ga", "Ga", "Ga", "Ga", "Ga", "Ga", "Sc", "Sc", "Sc", "Sc", "Ga", "Ga", "Ga", "Ga", "Ga", "Ga", "Ga", "Ga", "Ga", "Ga", "Ga", "Ga", "Sc", "Sc", "Sc", "Sc", "Ga", "Ga", "Ga", "Ga"], "cartesian_positions_angstrom": [[2.106, 8.31, -15.742], [2.106, 4.216, -15.742], [4.113, 2.087, -15.694], [0.088, 2.087, -15.691], [4.361, 6.262, -15.53], [8.197, 6.261, -15.535], [6.276, 4.24, -15.437], [6.277, 8.283, -15.437], [2.104, 2.087, -13.913], [2.11, 6.262, -13.835], [6.281, 2.087, -13.743], [3.978, 3.992, -13.545], [0.234, 3.998, -13.547], [0.234, 0.176, -13.546], [3.977, 0.183, -13.544], [4.035, 6.262, -12.03], [0.124, 6.262, -12.034], [8.183, 2.087, -11.775], [4.3, 2.087, -11.756], [6.264, 6.26, -10.557], [2.077, 2.086, -10.375], [2.077, 6.261, -10.341], [6.248, 2.086, -10.147], [2.077, 4.17, -8.868], [2.077, 8.352, -8.868], [6.255, 4.271, -8.866], [6.255, 8.251, -8.867], [4.165, 4.192, -7.393], [4.166, 8.331, -7.393], [-0.006, 4.193, -7.39], [-0.007, 8.33, -7.39], [4.167, 6.261, -5.892], [4.182, 2.087, -5.921], [0.004, 6.261, -5.89], [-0.01, 2.087, -5.92], [6.262, 2.087, -4.428], [6.262, 6.262, -4.428], [2.087, 2.087, -4.428], [2.087, 6.262, -4.428], [6.262, 4.174, -2.952], [6.262, 0.0, -2.952], [2.087, 4.174, -2.952], [2.087, 0.0, -2.952], [0.0, 8.349, -1.476], [0.0, 4.174, -1.476], [4.174, 8.349, -1.476], [4.174, 4.174, -1.476], [0.0, 2.087, 0.0], [0.0, 6.262, 0.0], [4.174, 2.087, 0.0], [4.174, 6.262, 0.0], [2.087, 6.262, 1.476], [2.087, 2.087, 1.476], [6.262, 6.262, 1.476], [6.262, 2.087, 1.476], [2.087, 0.0, 2.952], [2.087, 4.174, 2.952], [6.262, 0.0, 2.952], [6.262, 4.174, 2.952], [4.174, 4.174, 4.428], [4.174, 8.349, 4.428], [0.0, 4.174, 4.428], [0.0, 0.0, 4.428], [4.194, 6.268, 5.933], [4.194, 2.082, 5.933], [-0.015, 6.254, 5.89], [-0.015, 2.096, 5.889], [6.293, 2.117, 7.426], [6.293, 6.235, 7.426], [2.066, 2.088, 7.356], [2.066, 6.263, 7.357], [1.831, 8.35, 8.821], [2.089, 4.176, 8.824], [6.519, 8.35, 8.892], [6.244, 4.176, 8.952], [4.2, 0.002, 9.723], [0.051, 4.175, 10.34], [4.1, 4.178, 10.417], [1.824, 0.005, 11.408], [6.881, 8.352, 11.556], [3.958, 1.842, 11.658], [3.958, 6.513, 11.656], [0.108, 2.135, 12.009], [0.11, 6.216, 12.011], [6.036, 2.247, 13.525], [6.033, 6.118, 13.526], [2.275, 2.39, 13.689], [2.278, 5.976, 13.691], [-0.024, 4.186, 13.735], [4.08, 0.01, 13.771], [4.241, 4.181, 13.793], [1.968, 0.009, 15.494], [6.341, 0.009, 15.486], [8.342, 6.411, 15.572], [8.342, 1.954, 15.573], [6.299, 4.184, 15.68], [4.21, 2.127, 15.724], [4.21, 6.243, 15.726], [2.081, 4.184, 15.817], [6.286, 6.28, 17.65], [6.287, 2.09, 17.649], [2.099, 6.306, 17.67], [2.098, 2.063, 17.67], [-0.004, 0.01, 17.655], [0.02, 4.186, 17.658], [4.193, 0.01, 17.564], [4.192, 4.185, 17.748], [6.3, 0.011, 19.642], [6.235, 4.185, 19.665], [2.055, 0.011, 19.651], [2.143, 4.185, 19.671], [0.011, 6.257, 19.677], [0.011, 2.116, 19.677], [4.195, 6.33, 19.658], [4.195, 2.041, 19.658], [6.237, 6.278, 21.663], [6.236, 2.092, 21.664], [2.146, 6.281, 21.664], [2.146, 2.09, 21.664], [0.016, 0.011, 21.715], [0.015, 4.186, 21.57], [4.197, 0.011, 21.675], [4.195, 4.186, 21.755]]}}, {"contact_face": "(100)", "contact_strains_percent": [2.5, 2.5], "area_angstrom2": 87.1, "formula": "Ga47In40P44Sc23", "electron_barrier_eV": 0.01, "hole_barrier_eV": 1.33, "interface_energy_J_per_m2": 0.38, "rough_electron_barriers_at_the_semiconductors_upper_and_lower_faces_from_the_field_in_its_middle_eV": [-0.24, 0.25], "k_mesh": [4, 4, 1], "largest_force_eV_per_angstrom": 0.074, "relaxation_settled": true, "thickest_mixed_layer_angstrom": 2.4, "contact_atoms": 70, "contact_atoms_over_3.6_angstrom_from_the_semiconductors": 42, "structure_from_the_learned_potential": {"lattice_angstrom": [[4.174, 8.349, 0.0], [-8.349, 4.174, 0.0], [3.151, -1.663, 39.161]], "species": ["Ga", "Ga", "Ga", "Ga", "Ga", "Ga", "Ga", "Ga", "Ga", "Ga", "P", "Sc", "Sc", "Sc", "Sc", "Sc", "Ga", "Ga", "P", "P", "P", "P", "Sc", "In", "In", "In", "In", "In", "P", "P", "P", "P", "P", "In", "In", "In", "In", "In", "P", "P", "P", "P", "P", "In", "In", "In", "In", "In", "P", "P", "P", "P", "P", "In", "In", "In", "In", "In", "P", "P", "P", "P", "P", "In", "In", "In", "In", "In", "P", "P", "P", "P", "P", "In", "In", "In", "In", "In", "P", "P", "P", "P", "P", "In", "In", "In", "In", "In", "P", "P", "P", "P", "P", "In", "In", "In", "Sc", "In", "In", "Sc", "P", "P", "P", "P", "Ga", "Sc", "Ga", "Sc", "Sc", "Ga", "Sc", "Sc", "Ga", "Ga", "Ga", "Ga", "Ga", "Ga", "Ga", "Ga", "Ga", "Ga", "Ga", "Ga", "Sc", "Sc", "Sc", "Sc", "Sc", "Ga", "Ga", "Ga", "Ga", "Ga", "Ga", "Ga", "Ga", "Ga", "Ga", "Ga", "Ga", "Ga", "Ga", "Ga", "Sc", "Sc", "Sc", "Sc", "Sc", "Ga", "Ga", "Ga", "Ga", "Ga"], "cartesian_positions_angstrom": [[-0.2, 5.496, -15.718], [-3.521, 2.808, -15.574], [3.196, 7.974, -15.568], [-5.638, 9.122, -15.556], [-0.64, 2.489, -15.518], [0.158, 8.391, -15.54], [-3.172, 5.949, -15.515], [-2.229, 11.472, -15.43], [-6.06, 6.253, -15.291], [-2.626, 8.715, -15.268], [-1.841, 4.464, -13.972], [-4.676, 4.346, -13.522], [0.855, 4.042, -13.532], [1.873, 9.364, -13.463], [-4.268, 10.501, -13.464], [-1.053, 6.998, -13.41], [-7.652, 4.935, -13.451], [-4.355, 7.644, -13.426], [1.52, 6.665, -12.888], [-4.083, 2.178, -11.852], [-0.186, 2.331, -11.712], [-4.167, 6.094, -11.635], [-2.25, 4.164, -11.522], [-2.399, 10.543, -10.659], [2.726, 6.194, -10.575], [-1.729, 6.756, -10.428], [-6.355, 6.232, -10.265], [-2.25, 1.773, -9.976], [2.098, 4.243, -8.964], [-2.094, 4.209, -8.904], [-6.304, 4.107, -8.903], [2.101, 8.017, -8.763], [-2.107, 8.619, -8.826], [-0.053, 8.34, -7.332], [-4.211, 4.19, -7.427], [-4.214, 8.347, -7.404], [0.037, -0.028, -7.33], [0.024, 4.197, -7.436], [-4.157, 2.112, -5.919], [-4.177, 6.26, -5.93], [-4.174, 10.407, -5.884], [0.005, 2.107, -5.933], [-0.014, 6.241, -5.904], [2.087, 6.262, -4.428], [-2.087, 2.087, -4.428], [-2.087, 6.262, -4.428], [-2.087, 10.436, -4.428], [-6.262, 6.262, -4.428], [2.087, 8.349, -2.952], [-2.087, 4.174, -2.952], [-2.087, 8.349, -2.952], [-6.262, 4.174, -2.952], [2.087, 4.174, -2.952], [-4.174, 8.349, -1.476], [0.0, 0.0, -1.476], [0.0, 4.174, -1.476], [0.0, 8.349, -1.476], [-4.174, 4.174, -1.476], [-4.174, 10.436, 0.0], [0.0, 2.087, 0.0], [0.0, 6.262, 0.0], [-4.174, 2.087, 0.0], [-4.174, 6.262, 0.0], [-2.087, 6.262, 1.476], [-2.087, 10.436, 1.476], [-6.262, 6.262, 1.476], [2.087, 6.262, 1.476], [-2.087, 2.087, 1.476], [-2.087, 8.349, 2.952], [-6.262, 4.174, 2.952], [2.087, 4.174, 2.952], [2.087, 8.349, 2.952], [-2.087, 4.174, 2.952], [0.0, 4.174, 4.428], [0.0, 8.349, 4.428], [-4.174, 4.174, 4.428], [-4.174, 8.349, 4.428], [0.0, 0.0, 4.428], [-0.017, 6.242, 5.953], [-4.139, 2.088, 5.922], [-4.173, 6.263, 5.903], [-4.198, 10.445, 5.929], [-0.004, 2.089, 5.935], [-6.252, 6.28, 7.354], [2.07, 6.142, 7.409], [-2.073, 2.137, 7.425], [-2.123, 6.244, 7.41], [-2.07, 10.498, 7.322], [-2.409, 8.407, 8.787], [2.048, 8.302, 8.811], [-2.1, 4.201, 8.951], [-5.852, 4.224, 8.912], [-6.099, 8.257, 9.062], [-3.932, 12.212, 9.857], [-0.318, 8.509, 10.018], [0.005, 4.297, 10.339], [-6.086, 6.198, 10.739], [-3.836, 8.145, 11.012], [-3.547, 4.519, 11.112], [2.104, 8.32, 11.569], [-0.101, 1.807, 11.645], [0.105, 6.524, 11.723], [-3.844, 1.932, 11.793], [-4.418, 10.602, 11.81], [-1.4, 5.594, 13.416], [-4.17, 6.281, 13.507], [-6.925, 6.893, 13.519], [1.87, 5.616, 13.51], [-1.824, 2.709, 13.53], [-4.835, 3.406, 13.571], [-0.682, 8.615, 13.619], [-7.636, 3.928, 13.625], [-3.515, 9.163, 13.704], [2.114, 8.344, 14.287], [-0.002, 4.196, 15.36], [-2.056, 10.455, 15.529], [-2.381, 7.329, 15.532], [-3.038, 4.47, 15.551], [-5.314, 8.039, 15.572], [-5.919, 5.165, 15.574], [-0.291, 1.446, 15.652], [0.354, 6.94, 15.66], [-3.448, 1.739, 15.682], [-4.875, 10.776, 15.694], [-7.462, 3.784, 17.636], [-1.655, 2.951, 17.635], [-4.144, 6.247, 17.576], [1.656, 5.394, 17.644], [-0.849, 8.742, 17.633], [-3.727, 9.169, 17.628], [2.093, 8.348, 17.553], [-4.583, 3.349, 17.655], [-7.058, 6.702, 17.639], [-1.259, 5.808, 17.622], [-4.988, 10.858, 19.594], [-3.363, 1.691, 19.654], [-5.828, 5.048, 19.643], [0.015, 4.129, 19.629], [-2.476, 7.49, 19.624], [-2.064, 10.423, 19.632], [-0.449, 1.234, 19.626], [-2.909, 4.588, 19.657], [-5.36, 7.931, 19.609], [0.457, 7.135, 19.646], [-7.47, 3.759, 21.6], [-1.66, 2.93, 21.68], [-4.144, 6.226, 21.644], [1.649, 5.431, 21.566], [-0.804, 8.726, 21.691], [-3.731, 9.219, 21.578], [2.112, 8.32, 21.661], [-4.531, 3.301, 21.716], [-7.094, 6.674, 21.657], [-1.242, 5.873, 21.652]]}, "structure_relaxed_in_r2scan": {"lattice_angstrom": [[4.174, 8.349, 0.0], [-8.349, 4.174, 0.0], [3.156, -1.664, 39.172]], "species": ["Ga", "Ga", "Ga", "Ga", "Ga", "Ga", "Ga", "Ga", "Ga", "Ga", "P", "Sc", "Sc", "Sc", "Sc", "Sc", "Ga", "Ga", "P", "P", "P", "P", "Sc", "In", "In", "In", "In", "In", "P", "P", "P", "P", "P", "In", "In", "In", "In", "In", "P", "P", "P", "P", "P", "In", "In", "In", "In", "In", "P", "P", "P", "P", "P", "In", "In", "In", "In", "In", "P", "P", "P", "P", "P", "In", "In", "In", "In", "In", "P", "P", "P", "P", "P", "In", "In", "In", "In", "In", "P", "P", "P", "P", "P", "In", "In", "In", "In", "In", "P", "P", "P", "P", "P", "In", "In", "In", "Sc", "In", "In", "Sc", "P", "P", "P", "P", "Ga", "Sc", "Ga", "Sc", "Sc", "Ga", "Sc", "Sc", "Ga", "Ga", "Ga", "Ga", "Ga", "Ga", "Ga", "Ga", "Ga", "Ga", "Ga", "Ga", "Sc", "Sc", "Sc", "Sc", "Sc", "Ga", "Ga", "Ga", "Ga", "Ga", "Ga", "Ga", "Ga", "Ga", "Ga", "Ga", "Ga", "Ga", "Ga", "Ga", "Sc", "Sc", "Sc", "Sc", "Sc", "Ga", "Ga", "Ga", "Ga", "Ga"], "cartesian_positions_angstrom": [[-0.128, 5.55, -15.704], [-3.555, 2.777, -15.568], [3.177, 8.018, -15.551], [-5.611, 9.048, -15.54], [-0.65, 2.485, -15.508], [0.166, 8.378, -15.52], [-3.162, 5.972, -15.497], [-2.271, 11.536, -15.411], [-6.086, 6.251, -15.289], [-2.635, 8.716, -15.252], [-1.877, 4.399, -13.963], [-4.625, 4.292, -13.539], [0.807, 4.093, -13.554], [1.833, 9.417, -13.496], [-4.3, 10.504, -13.499], [-1.059, 6.96, -13.452], [-7.672, 4.969, -13.473], [-4.38, 7.632, -13.405], [1.519, 6.703, -12.915], [-4.086, 2.183, -11.814], [-0.168, 2.357, -11.696], [-4.186, 6.052, -11.647], [-2.244, 4.173, -11.514], [-2.402, 10.556, -10.684], [2.7, 6.173, -10.598], [-1.757, 6.755, -10.417], [-6.347, 6.236, -10.256], [-2.221, 1.778, -9.985], [2.117, 4.24, -8.935], [-2.081, 4.219, -8.882], [-6.303, 4.112, -8.883], [2.107, 8.018, -8.766], [-2.092, 8.628, -8.82], [-0.036, 8.342, -7.344], [-4.204, 4.186, -7.432], [-4.187, 8.34, -7.4], [0.039, -0.023, -7.332], [0.034, 4.199, -7.433], [-4.16, 2.109, -5.906], [-4.175, 6.256, -5.913], [-4.176, 10.41, -5.87], [0.005, 2.11, -5.919], [-0.011, 6.245, -5.892], [2.087, 6.262, -4.428], [-2.087, 2.087, -4.428], [-2.087, 6.262, -4.428], [-2.087, 10.436, -4.428], [-6.262, 6.262, -4.428], [2.087, 8.349, -2.952], [-2.087, 4.174, -2.952], [-2.087, 8.349, -2.952], [-6.262, 4.174, -2.952], [2.087, 4.174, -2.952], [-4.174, 8.349, -1.476], [0.0, 0.0, -1.476], [0.0, 4.174, -1.476], [0.0, 8.349, -1.476], [-4.174, 4.174, -1.476], [-4.174, 10.436, 0.0], [0.0, 2.087, 0.0], [0.0, 6.262, 0.0], [-4.174, 2.087, 0.0], [-4.174, 6.262, 0.0], [-2.087, 6.262, 1.476], [-2.087, 10.436, 1.476], [-6.262, 6.262, 1.476], [2.087, 6.262, 1.476], [-2.087, 2.087, 1.476], [-2.087, 8.349, 2.952], [-6.262, 4.174, 2.952], [2.087, 4.174, 2.952], [2.087, 8.349, 2.952], [-2.087, 4.174, 2.952], [0.0, 4.174, 4.428], [0.0, 8.349, 4.428], [-4.174, 4.174, 4.428], [-4.174, 8.349, 4.428], [0.0, 0.0, 4.428], [-0.022, 6.246, 5.929], [-4.154, 2.09, 5.9], [-4.18, 6.264, 5.883], [-4.194, 10.442, 5.911], [-0.016, 2.09, 5.912], [-6.268, 6.284, 7.344], [2.07, 6.145, 7.406], [-2.088, 2.135, 7.416], [-2.126, 6.245, 7.406], [-2.072, 10.493, 7.339], [-2.429, 8.405, 8.783], [2.039, 8.306, 8.774], [-2.14, 4.199, 8.924], [-5.868, 4.232, 8.886], [-6.121, 8.263, 9.012], [-3.946, 12.233, 9.838], [-0.329, 8.475, 10.018], [-0.025, 4.275, 10.292], [-6.073, 6.205, 10.715], [-3.873, 8.177, 11.013], [-3.587, 4.514, 11.109], [2.095, 8.344, 11.539], [-0.099, 1.881, 11.616], [0.148, 6.468, 11.699], [-3.864, 1.941, 11.783], [-4.394, 10.63, 11.8], [-1.376, 5.591, 13.402], [-4.164, 6.288, 13.521], [-6.932, 6.873, 13.548], [1.901, 5.654, 13.532], [-1.824, 2.701, 13.547], [-4.789, 3.383, 13.647], [-0.656, 8.625, 13.648], [-7.636, 3.924, 13.659], [-3.506, 9.157, 13.728], [2.121, 8.351, 14.198], [0.01, 4.201, 15.408], [-2.051, 10.458, 15.577], [-2.383, 7.345, 15.545], [-2.983, 4.509, 15.551], [-5.322, 8.025, 15.56], [-5.888, 5.144, 15.582], [-0.33, 1.413, 15.659], [0.396, 6.96, 15.668], [-3.403, 1.721, 15.688], [-4.903, 10.813, 15.692], [-7.455, 3.79, 17.624], [-1.657, 2.956, 17.636], [-4.144, 6.25, 17.612], [1.688, 5.41, 17.639], [-0.84, 8.745, 17.648], [-3.71, 9.181, 17.64], [2.11, 8.361, 17.598], [-4.578, 3.347, 17.647], [-7.06, 6.707, 17.64], [-1.244, 5.811, 17.63], [-4.973, 10.869, 19.618], [-3.341, 1.667, 19.685], [-5.815, 5.013, 19.662], [0.011, 4.145, 19.645], [-2.478, 7.506, 19.644], [-2.052, 10.438, 19.651], [-0.421, 1.24, 19.639], [-2.904, 4.572, 19.682], [-5.402, 7.916, 19.631], [0.439, 7.122, 19.66], [-7.48, 3.748, 21.61], [-1.656, 2.915, 21.686], [-4.135, 6.24, 21.641], [1.667, 5.441, 21.578], [-0.815, 8.718, 21.72], [-3.742, 9.223, 21.583], [2.108, 8.326, 21.633], [-4.522, 3.309, 21.752], [-7.076, 6.678, 21.738], [-1.229, 5.829, 21.685]]}}, {"contact_face": "(110)", "contact_strains_percent": [2.5, -3.4], "area_angstrom2": 69.7, "formula": "Ga38In32P37Sc15", "electron_barrier_eV": 0.23, "hole_barrier_eV": 1.1, "interface_energy_J_per_m2": 0.46, "rough_electron_barriers_at_the_semiconductors_upper_and_lower_faces_from_the_field_in_its_middle_eV": [0.17, 0.3], "k_mesh": [4, 2, 1], "largest_force_eV_per_angstrom": 0.081, "relaxation_settled": true, "thickest_mixed_layer_angstrom": 1.4, "contact_atoms": 53, "contact_atoms_over_3.6_angstrom_from_the_semiconductors": 34, "structure_from_the_learned_potential": {"lattice_angstrom": [[4.174, 4.174, 0.0], [-8.349, 8.349, 0.0], [-3.141, -0.426, 38.944]], "species": ["Ga", "Ga", "Ga", "Sc", "Sc", "Sc", "Ga", "Ga", "Ga", "Ga", "Ga", "Ga", "P", "Sc", "Sc", "Sc", "Ga", "Ga", "P", "P", "P", "P", "In", "In", "In", "In", "P", "P", "P", "P", "In", "In", "In", "In", "P", "P", "P", "P", "In", "In", "In", "In", "P", "P", "P", "P", "In", "In", "In", "In", "P", "P", "P", "P", "In", "In", "In", "In", "P", "P", "P", "P", "In", "In", "In", "In", "P", "P", "P", "P", "In", "In", "In", "In", "P", "P", "P", "P", "In", "In", "In", "In", "P", "P", "P", "P", "Ga", "Sc", "Sc", "Ga", "Ga", "Sc", "Ga", "Ga", "Ga", "Ga", "Ga", "Ga", "Sc", "Sc", "Sc", "Ga", "Ga", "Ga", "Ga", "Ga", "Ga", "Ga", "Ga", "Ga", "Sc", "Sc", "Sc", "Ga", "Ga", "Ga", "Ga", "Ga", "Ga", "Ga", "Ga", "Ga"], "cartesian_positions_angstrom": [[1.7, 1.936, -16.641], [-0.92, 4.538, -16.58], [-3.798, 7.344, -16.534], [1.095, 6.652, -16.612], [3.895, 3.928, -16.663], [-1.747, 9.532, -16.624], [-4.337, 9.79, -15.552], [-0.561, 2.232, -15.319], [-1.394, 6.885, -15.121], [-3.297, 4.952, -15.088], [-6.314, 7.723, -14.936], [1.757, 4.614, -14.725], [-1.496, 9.096, -14.085], [1.939, 1.986, -13.708], [-0.827, 4.42, -13.586], [-3.768, 7.989, -13.567], [4.04, 4.044, -13.383], [-3.81, 4.28, -12.666], [-0.085, 2.067, -12.055], [-4.265, 10.312, -12.033], [-0.016, 6.269, -11.845], [-4.076, 6.335, -11.576], [2.022, 2.071, -10.409], [-2.164, 10.439, -10.378], [2.078, 6.204, -10.375], [-1.976, 6.317, -10.179], [-6.311, 8.358, -8.907], [2.087, 4.132, -8.9], [-2.038, 4.124, -8.865], [-2.085, 8.424, -8.794], [4.158, 4.164, -7.391], [0.021, 4.151, -7.372], [0.039, 8.371, -7.372], [-4.216, 8.353, -7.394], [0.004, 2.067, -5.905], [0.006, 6.256, -5.921], [-4.17, 6.277, -5.906], [-4.185, 10.434, -5.912], [-2.087, 10.436, -4.428], [-6.262, 10.436, -4.428], [2.087, 6.262, -4.428], [-2.087, 6.262, -4.428], [-6.262, 8.349, -2.952], [2.087, 4.174, -2.952], [-2.087, 4.174, -2.952], [-2.087, 8.349, -2.952], [0.0, 8.349, -1.476], [-4.174, 8.349, -1.476], [4.174, 4.174, -1.476], [0.0, 4.174, -1.476], [-4.174, 6.262, 0.0], [-4.174, 10.436, 0.0], [0.0, 2.087, 0.0], [0.0, 6.262, 0.0], [2.087, 6.262, 1.476], [-2.087, 6.262, 1.476], [-2.087, 10.436, 1.476], [2.087, 2.087, 1.476], [-2.087, 4.174, 2.952], [-2.087, 8.349, 2.952], [-6.262, 8.349, 2.952], [2.087, 4.174, 2.952], [4.174, 4.174, 4.428], [0.0, 4.174, 4.428], [0.0, 8.349, 4.428], [-4.174, 8.349, 4.428], [0.019, 2.09, 5.924], [0.02, 6.259, 5.903], [-4.194, 6.263, 5.903], [-4.192, 10.431, 5.924], [-2.105, 10.414, 7.381], [2.087, 2.088, 7.426], [2.105, 6.285, 7.381], [-2.088, 6.263, 7.328], [-2.132, 4.218, 8.846], [-2.043, 8.306, 8.849], [-6.27, 8.308, 8.885], [2.096, 4.215, 8.885], [-0.043, 4.294, 10.283], [-4.134, 8.236, 10.285], [-4.176, 12.523, 10.383], [-4.173, 4.174, 10.38], [-0.161, 2.206, 11.705], [-4.02, 10.318, 11.711], [-4.227, 6.258, 12.011], [0.056, 6.265, 12.018], [-2.084, 6.263, 13.295], [-6.587, 6.819, 13.563], [2.422, 5.705, 13.571], [0.867, 3.185, 13.598], [-5.022, 9.362, 13.63], [-4.173, 4.185, 13.67], [-2.622, 8.434, 14.741], [-1.556, 4.092, 14.745], [0.924, 0.935, 14.944], [-5.06, 11.605, 14.98], [0.357, 6.048, 15.339], [-4.554, 6.472, 15.374], [0.634, 3.46, 16.444], [-4.788, 9.073, 16.468], [-2.091, 6.273, 16.581], [2.724, 5.571, 16.497], [-6.898, 6.981, 16.518], [-4.144, 4.169, 16.602], [-2.341, 8.751, 17.917], [3.127, 3.158, 17.856], [0.33, 5.903, 18.035], [-4.499, 6.669, 18.08], [-7.29, 9.362, 17.818], [-1.773, 3.822, 17.97], [-6.984, 6.952, 19.424], [-1.359, 1.381, 19.361], [-4.178, 4.207, 19.5], [-4.861, 9.058, 19.416], [0.718, 3.471, 19.376], [-2.094, 6.284, 19.454], [-4.575, 6.608, 21.01], [1.099, 1.103, 20.732], [-1.722, 3.792, 20.896], [-2.423, 8.692, 20.948], [-5.104, 11.636, 20.994], [0.365, 5.899, 20.844]]}, "structure_relaxed_in_r2scan": {"lattice_angstrom": [[4.174, 4.174, 0.0], [-8.349, 8.349, 0.0], [-3.109, -0.463, 38.903]], "species": ["Ga", "Ga", "Ga", "Sc", "Sc", "Sc", "Ga", "Ga", "Ga", "Ga", "Ga", "Ga", "P", "Sc", "Sc", "Sc", "Ga", "Ga", "P", "P", "P", "P", "In", "In", "In", "In", "P", "P", "P", "P", "In", "In", "In", "In", "P", "P", "P", "P", "In", "In", "In", "In", "P", "P", "P", "P", "In", "In", "In", "In", "P", "P", "P", "P", "In", "In", "In", "In", "P", "P", "P", "P", "In", "In", "In", "In", "P", "P", "P", "P", "In", "In", "In", "In", "P", "P", "P", "P", "In", "In", "In", "In", "P", "P", "P", "P", "Ga", "Sc", "Sc", "Ga", "Ga", "Sc", "Ga", "Ga", "Ga", "Ga", "Ga", "Ga", "Sc", "Sc", "Sc", "Ga", "Ga", "Ga", "Ga", "Ga", "Ga", "Ga", "Ga", "Ga", "Sc", "Sc", "Sc", "Ga", "Ga", "Ga", "Ga", "Ga", "Ga", "Ga", "Ga", "Ga"], "cartesian_positions_angstrom": [[1.735, 1.912, -16.648], [-0.925, 4.584, -16.54], [-3.857, 7.384, -16.522], [1.099, 6.685, -16.604], [3.882, 3.957, -16.673], [-1.785, 9.553, -16.564], [-4.308, 9.875, -15.473], [-0.516, 2.259, -15.308], [-1.468, 6.829, -15.138], [-3.301, 4.972, -15.088], [-6.289, 7.807, -15.025], [1.739, 4.635, -14.755], [-1.479, 8.928, -14.047], [1.929, 2.007, -13.752], [-0.778, 4.364, -13.553], [-3.82, 8.004, -13.571], [4.077, 4.043, -13.403], [-3.745, 4.252, -12.657], [-0.072, 2.056, -12.031], [-4.264, 10.312, -12.04], [0.004, 6.251, -11.833], [-4.102, 6.323, -11.591], [2.014, 2.063, -10.407], [-2.166, 10.439, -10.392], [2.08, 6.193, -10.367], [-1.986, 6.327, -10.206], [-6.306, 8.349, -8.896], [2.09, 4.123, -8.884], [-2.045, 4.132, -8.87], [-2.089, 8.426, -8.795], [4.163, 4.162, -7.388], [0.013, 4.154, -7.378], [0.038, 8.368, -7.384], [-4.21, 8.346, -7.396], [0.001, 2.072, -5.9], [0.002, 6.26, -5.914], [-4.171, 6.272, -5.899], [-4.182, 10.43, -5.904], [-2.087, 10.436, -4.428], [-6.262, 10.436, -4.428], [2.087, 6.262, -4.428], [-2.087, 6.262, -4.428], [-6.262, 8.349, -2.952], [2.087, 4.174, -2.952], [-2.087, 4.174, -2.952], [-2.087, 8.349, -2.952], [0.0, 8.349, -1.476], [-4.174, 8.349, -1.476], [4.174, 4.174, -1.476], [0.0, 4.174, -1.476], [-4.174, 6.262, 0.0], [-4.174, 10.436, 0.0], [0.0, 2.087, 0.0], [0.0, 6.262, 0.0], [2.087, 6.262, 1.476], [-2.087, 6.262, 1.476], [-2.087, 10.436, 1.476], [2.087, 2.087, 1.476], [-2.087, 4.174, 2.952], [-2.087, 8.349, 2.952], [-6.262, 8.349, 2.952], [2.087, 4.174, 2.952], [4.174, 4.174, 4.428], [0.0, 4.174, 4.428], [0.0, 8.349, 4.428], [-4.174, 8.349, 4.428], [0.02, 2.091, 5.917], [0.021, 6.258, 5.896], [-4.196, 6.266, 5.896], [-4.192, 10.433, 5.918], [-2.104, 10.428, 7.389], [2.088, 2.089, 7.438], [2.106, 6.272, 7.387], [-2.087, 6.262, 7.328], [-2.142, 4.214, 8.835], [-2.034, 8.311, 8.838], [-6.268, 8.313, 8.892], [2.097, 4.214, 8.891], [-0.057, 4.3, 10.28], [-4.117, 8.231, 10.284], [-4.174, 12.529, 10.417], [-4.175, 4.173, 10.398], [-0.143, 2.23, 11.712], [-4.017, 10.304, 11.716], [-4.212, 6.269, 12.021], [0.048, 6.255, 12.026], [-2.081, 6.275, 13.327], [-6.515, 6.818, 13.548], [2.353, 5.716, 13.546], [0.87, 3.163, 13.62], [-5.021, 9.4, 13.641], [-4.174, 4.191, 13.717], [-2.591, 8.46, 14.778], [-1.581, 4.057, 14.799], [0.926, 0.936, 14.93], [-5.056, 11.623, 14.958], [0.344, 6.047, 15.309], [-4.549, 6.475, 15.351], [0.666, 3.46, 16.427], [-4.807, 9.085, 16.452], [-2.092, 6.281, 16.575], [2.742, 5.574, 16.462], [-6.913, 6.984, 16.489], [-4.154, 4.174, 16.592], [-2.369, 8.771, 17.917], [3.132, 3.153, 17.886], [0.322, 5.912, 18.003], [-4.474, 6.684, 18.076], [-7.319, 9.353, 17.806], [-1.777, 3.828, 17.923], [-6.971, 6.949, 19.411], [-1.358, 1.428, 19.328], [-4.175, 4.207, 19.497], [-4.844, 9.074, 19.419], [0.728, 3.47, 19.357], [-2.099, 6.278, 19.439], [-4.569, 6.59, 21.02], [1.09, 1.094, 20.732], [-1.694, 3.812, 20.854], [-2.457, 8.696, 20.923], [-5.133, 11.583, 20.883], [0.382, 5.892, 20.806]]}}], "notes_on_the_results": {"notes": ["in cells 1, 2 and 3 the two interfaces together are rich in the semiconductor's anions, as the search could choose among a face's endings and add atoms; a real contact with fewer to draw on could have another barrier", "the chemical potentials given are in the middle of the range that the two crystals allow; the search could add or remove atoms at those, as if from a reservoir, and the interface energy includes what that gained; had the two crystals been their only source, with pure elements left over, the same cells would give about 1.1 J/m², or less if those elements reacted in turn", "at electron barriers under 0.09 eV the Fermi level is inside r²SCAN's own conduction band, whose electrons may hold the barrier up", "in 2 of its 3 cells the two crystals have mixed, so the interface isn't abrupt: the barrier there is that of the mixed layer found, and not of the contact's own crystal and face, and the interface energy includes the heat of that reaction, as far as this thin cell and short search let it go"]}, "run_times": ["structure search with the learned potential PET-MAD, 3 runs (122 to 154 atoms): 510 to 829 s each on 16 vCPUs (AMD EPYC).", "r²SCAN relaxation in our DFT code, 3 runs (122 to 154 atoms): 94 to 161 s each on 16 vCPUs (AMD EPYC, Intel Xeon).", "r²SCAN single point in our DFT code (123 atoms): 1,043 s on 16 vCPUs (Intel Xeon).", "r²SCAN single point in our DFT code (154 atoms): 141 s on 60 vCPUs (AMD EPYC).", "r²SCAN single point in our DFT code (122 atoms): 72 s on 16 vCPUs (AMD EPYC)."]}